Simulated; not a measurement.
{"material": "amorphous In₈Se₆₁S₃₁", "nominal_atomic_percent": {"In": 8.0, "S": 31.0, "Se": 61.0}, "how_its_cells_were_made": "A learned potential (a NEP) cooled 6 melts of about 100 atoms (starting temperature 1200 K) at 0.7 K/ps, under 0.3 GPa, and another, PET-MAD, annealed them. VASP, in r²SCAN+rVV10 without spin, then relaxed each glass's atoms and volume at 0 K. The melts were cooled under a load, which was chosen to bring six trial glasses near their measured densities. So fast a quench leaves more disorder than a real glass has, and the composition may really crystallise or unmix.", "cell": "Number 1 of 6. One cell's values scatter about the glass's.", "atoms_in_the_cell": {"In": 8, "S": 31, "Se": 61}, "structure": {"method": "A learned potential's quench, last relaxed in r²SCAN+rVV10 by our DFT code.", "cubic_cell_side_angstrom": 14.225, "positions_angstrom": {"In": [[3.09, 0.93, 0.41], [5.83, 3.18, 14.19], [10.29, 12.91, 0.98], [9.75, 2.5, 0.5], [10.81, 1.18, 3.86], [7.39, 0.35, 2.99], [13.43, 1.7, 0.75], [1.93, 4.25, 14.02]], "S": [[3.72, 2.92, 12.84], [10.88, 11.55, 11.49], [2.17, 13.67, 4.13], [6.86, 10.37, 8.61], [0.19, 12.25, 7.43], [6.71, 1.18, 9.45], [13.17, 12.3, 5.77], [10.11, 0.18, 9.69], [7.06, 2.91, 10.45], [2.78, 6.28, 11.36], [2.2, 9.51, 3.34], [4.4, 12.59, 7.37], [7.69, 9.27, 12.06], [9.37, 9.0, 6.96], [8.84, 2.49, 2.78], [5.06, 7.61, 13.4], [12.35, 9.36, 9.03], [7.34, 9.04, 7.09], [5.51, 6.46, 9.32], [5.74, 8.78, 11.81], [9.62, 13.23, 3.42], [0.6, 8.43, 7.09], [7.63, 11.08, 13.12], [0.2, 9.93, 0.29], [4.2, 5.38, 1.1], [3.83, 13.79, 8.96], [7.71, 1.53, 13.39], [2.97, 11.15, 10.75], [2.06, 4.0, 5.75], [0.57, 8.92, 11.23], [0.99, 10.85, 11.33]], "Se": [[4.18, 11.71, 12.55], [4.43, 5.81, 3.2], [0.29, 6.34, 0.2], [12.32, 3.37, 3.95], [7.14, 5.12, 12.96], [13.16, 0.07, 2.89], [5.17, 1.82, 2.05], [2.97, 10.46, 5.18], [10.49, 8.98, 2.93], [7.24, 1.05, 5.71], [4.6, 5.15, 10.88], [9.95, 13.43, 7.67], [9.24, 5.09, 14.07], [0.18, 8.66, 3.48], [1.7, 2.8, 7.47], [7.64, 13.87, 0.33], [1.38, 5.36, 9.81], [13.53, 5.88, 10.76], [14.05, 1.5, 6.6], [0.75, 14.0, 13.5], [2.65, 12.96, 2.1], [8.97, 10.62, 0.63], [8.75, 7.43, 3.14], [3.69, 0.73, 5.16], [5.97, 12.49, 3.93], [11.26, 0.7, 13.66], [4.42, 14.0, 12.57], [0.62, 1.2, 11.64], [12.31, 9.53, 14.03], [9.45, 1.22, 6.44], [10.61, 5.52, 12.16], [2.57, 8.25, 8.02], [12.1, 3.93, 1.65], [7.46, 5.3, 5.37], [3.67, 2.93, 4.47], [7.33, 7.58, 1.27], [0.51, 6.45, 4.1], [8.65, 4.06, 9.38], [4.04, 8.88, 0.67], [12.9, 1.15, 8.51], [14.02, 3.19, 12.57], [1.31, 8.24, 13.5], [4.03, 8.63, 6.17], [11.7, 7.78, 1.24], [9.77, 10.78, 5.55], [1.49, 2.63, 1.8], [6.6, 12.34, 7.6], [10.45, 10.19, 9.68], [4.88, 11.77, 2.06], [12.19, 7.11, 9.24], [4.6, 5.54, 7.53], [4.64, 1.55, 8.53], [5.8, 9.11, 2.28], [12.79, 12.26, 1.73], [13.41, 13.04, 9.18], [12.09, 10.43, 5.28], [9.22, 12.91, 11.08], [6.24, 3.97, 6.87], [13.97, 6.54, 6.38], [6.58, 4.7, 3.31], [10.46, 3.62, 10.81]]}}, "density": {"method": "The volume that VASP's r²SCAN+rVV10 gave after the learned potential's quench.", "known_error": "It was about 4% under the measured density in 32 chalcogenide glasses and films.", "g_per_cm3": 3.88}, "thermal_conductivity": {"method": "Calculated by the harmonic theory of Allen and Feldman, in r²SCAN+rVV10 without spin, by our plane-wave PAW DFT code. That relaxed the cell's atoms again at its volume, to 0.003 eV/Å, and found its force constants by perturbation theory, at 300 eV and Γ. They were interpolated to 4×4×4 wavevectors. The long-ranged forces of the Born charges are left out in this cell, where the filled and empty levels at that k-point, which may be a defect's, lie within 0.5 eV, and the levels there are smeared by 0.05 eV. A mode's diffusivity sums its couplings to the others by the heat flux, and we gave that sum's delta function a Gaussian's standard deviation of 0.42 meV, which is four spacings of the lower half of the modes. The modes have Bose–Einstein statistics, and the structure is frozen at every temperature. Anharmonicity, the long free paths of sound waves, any electrons' heat and a film's interfaces are left out.", "known_error": "It usually reads low, and it failed its check on changes. For about 35 chalcogenide glasses and films at room temperature, it gave a median of about 0.75 of the measured value, and 0.6 to 1.15 for eight in ten. Most bulk selenides read about 0.7, as did Ge₂Sb₂Te₅, the best-measured film, while one laboratory's films and two Te-rich glasses mostly read high. It followed the changes among bulk Ge–Ga–Se glasses, but among like tellurides it did worse than assuming none. Other temperatures are unchecked, and many such glasses soften or crystallise below 600 K.", "cautions": ["Some of these results are doubtful; see the notes after them."], "at_300_k_w_per_m_k": 0.141, "along_x_y_and_z_at_300_k_w_per_m_k": [0.159, 0.134, 0.129], "by_temperature_w_per_m_k": {"100 K": 0.13, "150 K": 0.136, "200 K": 0.139, "250 K": 0.14, "300 K": 0.141, "400 K": 0.141, "500 K": 0.142, "600 K": 0.142}, "notes_on_the_results": {"cautions": ["In this cell, some interpolated modes away from Γ are imaginary, and are left out."]}}, "run_times": ["r²SCAN+rVV10 relaxation, perturbation theory and Allen–Feldman sums in our DFT code (100 atoms): 654 s on 16 vCPUs (AMD EPYC)."]}